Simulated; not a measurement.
{"material": "amorphous Al₅₂B₃₅P₁₃ oxide", "family": "silicate glasses and oxynitrides", "design": {"base": "Al", "second": "B", "second_percent": 35, "third": "P", "third_percent": 13, "fourth": null, "fourth_percent": 0, "nitrogen": 0}, "nominal_atomic_percent": {"Al": 19.77, "B": 13.31, "O": 61.98, "P": 4.94}, "method": "One cell of this glass, which learned potentials quenched from the melt and DFT then relaxed. One cell's values scatter about the glass's. Springs kept the hot anions from pairing. So fast a quench leaves more disorder than a real glass has, and the composition may really crystallise or unmix. VASP then calculated the cells in r²SCAN+rVV10 at one k-point, without spin. A cell counts as relaxed if no force is over 0.15 eV/Å. A learned potential proposes how the ions follow a strain or a field, and directions in which it slides are pinned. That can leave one cell's modulus a fifth too high. The moduli are Voigt's averages, an upper bound. Neighbours are counted within 1.32 times the cation's usual distance to its three nearest anions, and their means are over the cations. The mean bond length averages each kind of bond's median. The formation energy is from the elements' crystals and molecules, whose runs had their own cutoff and k-meshes, with no correction. The electrons' responses are plain r²SCAN's. The spectrum is of independent electrons on a finer mesh, with the empty bands raised by HSE06's shift. Tauc's line is fitted where α is 30,000 to 200,000 per cm, and no gap is given where it ends well below the cells' lowest transitions. The index is at 633 nm, from ε∞ in a finite field, with that spectrum's dispersion.", "check_against_measurements": {"summary": "Against measurements on dense films and bulk glasses of oxides and oxynitrides, this method's mean error, and its root-mean-square error in a change, were: density 1% low and 5% (45 cases); Young's modulus 18% low and 21% (29 cases); index 1% high and 3% (34 cases); dielectric constant κ 3% low and 37% (76 cases); Tauc gap 13% low and 23% (31 cases, and 1 with no value). Over amorphous materials of all sorts, they were 1% high and 2% for 50 bond lengths, and 1% high and 13% for 53 coordination numbers. No formation energy or thermal conductivity was compared.", "properties": {"density": {"bar": "met", "least_change_taken_as_resolved": "12%"}, "Young's modulus": {"bar": "missed, with an error in a change of 21% (23% among films), against a bar of 11% and 64% for predicting no change", "least_change_taken_as_resolved": "26%"}, "refractive index": {"bar": "missed, with an error in a change of 4.1% among films, against a bar of 3.5% and 19% for predicting no change", "least_change_taken_as_resolved": "7%"}, "dielectric constant κ": {"bar": "missed, with an error in a change of 37% (45% among films), against a bar of 15% and 90% for predicting no change", "least_change_taken_as_resolved": "45%"}, "Tauc gap": {"bar": "missed, with an error in a change of 23%, against a bar of 9% and 39% for predicting no change", "least_change_taken_as_resolved": "26%"}, "mean bond length": {"bar": "missed, with an error in a change of 2.7% among films, against a bar of 2% and 22% for predicting no change", "least_change_taken_as_resolved": "4%"}, "mean coordination number": {"bar": "missed, with an error in a change of 13% (15% among films), against a bar of 10% and 69% for predicting no change", "least_change_taken_as_resolved": "17%"}}}, "atoms_in_the_cell": {"Al": 20, "B": 13, "O": 62, "P": 5}, "density_g_per_cm3": 2.371, "youngs_modulus_gpa": 76.825, "mean_coordination": 3.895, "mean_bond_length_angstrom": 1.635, "formation_energy_ev_per_atom": -2.826, "static_dielectric_constant": 4.992, "refractive_index": 1.524, "tauc_gap_ev": 6.584, "bulk_modulus_gpa": 54.68, "shear_modulus_gpa": 30.346, "electronic_dielectric_constant": 2.294, "hse06_gap_between_levels_at_gamma_ev": 5.746, "failures": [], "structure_from_the_learned_potential": {"cubic_cell_side_angstrom": 10.801, "positions_angstrom": {"Al": [[9.468, 10.625, 2.433], [10.053, 7.721, 5.211], [9.712, 3.619, 7.849], [7.865, 1.139, 6.866], [8.531, 2.839, 2.499], [3.289, 4.086, 7.845], [4.208, 5.63, 10.754], [5.461, 2.617, 1.119], [5.122, 8.561, 1.292], [7.941, 9.423, 0.353], [0.145, 10.603, 10.702], [0.641, 1.75, 2.515], [1.247, 4.867, 9.348], [1.472, 6.984, 4.082], [7.917, 5.778, 3.611], [6.299, 4.897, 1.978], [9.937, 2.428, 10.512], [3.36, 1.041, 7.649], [9.342, 3.071, 4.92], [0.931, 4.911, 6.034]], "B": [[3.091, 0.113, 4.863], [6.969, 9.487, 5.439], [8.826, 4.903, 0.736], [1.038, 0.135, 6.316], [5.226, 0.373, 5.853], [3.285, 8.746, 3.589], [8.056, 5.305, 9.243], [9.004, 9.302, 6.872], [10.064, 0.754, 8.066], [7.303, 9.194, 3.176], [0.86, 9.897, 4.053], [3.446, 4.194, 5.114], [6.662, 6.986, 10.273]], "O": [[8.453, 4.131, 3.826], [8.362, 4.699, 8.103], [10.077, 8.535, 6.755], [0.419, 10.739, 2.911], [5.01, 4.369, 0.849], [3.293, 5.07, 9.384], [6.203, 5.914, 3.325], [2.414, 9.863, 4.072], [3.003, 2.502, 8.396], [6.782, 5.85, 9.51], [4.057, 3.534, 3.98], [10.169, 0.795, 9.48], [7.988, 5.578, 1.603], [7.869, 8.834, 6.195], [0.434, 8.511, 4.007], [8.982, 5.383, 10.271], [5.718, 1.789, 10.444], [3.385, 10.466, 8.755], [4.381, 9.503, 10.785], [4.359, 1.812, 2.222], [0.741, 6.613, 9.067], [6.559, 10.721, 5.972], [3.07, 7.558, 4.153], [2.526, 8.29, 9.634], [0.132, 9.045, 9.608], [0.552, 0.525, 7.498], [0.153, 1.456, 0.842], [2.794, 1.397, 4.232], [10.267, 2.508, 3.523], [5.441, 7.027, 0.237], [9.584, 9.812, 0.844], [6.799, 9.086, 1.82], [4.073, 4.269, 6.292], [8.148, 2.332, 10.2], [8.145, 1.958, 5.401], [1.98, 10.402, 0.076], [9.409, 3.71, 1.088], [9.364, 1.937, 7.641], [4.444, 10.568, 4.927], [6.833, 1.415, 8.277], [2.178, 4.611, 4.863], [0.533, 6.489, 5.462], [0.913, 7.487, 0.594], [10.279, 3.932, 6.17], [1.183, 4.981, 0.364], [4.79, 1.278, 6.701], [3.092, 6.406, 1.105], [8.462, 1.157, 2.137], [1.081, 6.088, 2.616], [4.074, 8.979, 2.558], [6.808, 3.202, 2.037], [10.742, 3.583, 9.311], [8.955, 10.538, 7.476], [2.447, 0.219, 6.231], [2.09, 2.789, 2.425], [8.582, 9.502, 3.391], [1.616, 4.699, 7.599], [6.472, 9.035, 4.247], [7.307, 10.722, 10.213], [0.362, 10.553, 5.233], [8.846, 6.921, 4.366], [7.534, 7.979, 10.295]], "P": [[3.086, 9.773, 10.051], [3.345, 2.397, 3.197], [0.998, 7.863, 9.839], [1.589, 6.158, 1.209], [7.044, 1.362, 9.773]]}}, "structure_relaxed_by_dft": {"cubic_cell_side_angstrom": 10.856, "positions_angstrom": {"Al": [[9.466, 10.507, 2.376], [10.031, 7.728, 5.329], [9.757, 3.725, 7.906], [7.944, 1.138, 6.945], [8.514, 2.763, 2.563], [3.281, 4.147, 7.898], [4.201, 5.74, 10.796], [5.452, 2.753, 1.02], [5.014, 8.716, 1.156], [7.929, 9.51, 0.249], [0.131, 10.713, 10.71], [0.505, 1.617, 2.625], [1.243, 4.934, 9.402], [1.407, 7.02, 4.102], [7.892, 5.746, 3.781], [6.34, 4.918, 2.047], [10.021, 2.498, 10.597], [3.31, 1.088, 7.683], [9.341, 3.054, 4.979], [0.914, 4.91, 6.052]], "B": [[3.306, 10.777, 4.983], [7.289, 9.794, 5.223], [8.823, 4.899, 0.828], [1.078, 0.348, 6.254], [5.249, 10.804, 6.235], [3.243, 8.783, 3.536], [8.071, 5.364, 9.34], [9.333, 9.553, 6.744], [10.199, 0.917, 8.086], [7.304, 9.239, 2.909], [0.822, 9.913, 4.124], [3.428, 4.13, 5.153], [6.638, 7.078, 10.273]], "O": [[8.394, 4.076, 3.899], [8.426, 4.814, 8.177], [10.14, 8.519, 6.91], [0.311, 10.676, 2.956], [5.09, 4.522, 0.822], [3.266, 5.14, 9.439], [6.192, 5.883, 3.431], [2.423, 9.918, 4.116], [3.052, 2.557, 8.452], [6.786, 5.903, 9.575], [4.05, 3.426, 4.052], [10.37, 0.931, 9.489], [8.018, 5.59, 1.718], [8.569, 9.443, 5.534], [0.38, 8.537, 4.127], [8.953, 5.374, 10.409], [5.783, 1.901, 10.435], [3.102, 10.529, 8.716], [4.312, 9.675, 10.714], [4.198, 2.047, 1.97], [0.708, 6.667, 9.119], [6.654, 10.558, 6.202], [3.009, 7.58, 4.058], [2.475, 8.346, 9.71], [0.109, 9.121, 9.63], [0.617, 0.797, 7.429], [0.134, 1.486, 0.901], [3.949, 0.96, 4.178], [10.231, 2.507, 3.56], [5.377, 7.178, 0.126], [9.575, 9.981, 0.68], [6.657, 9.246, 1.634], [4.058, 4.245, 6.335], [8.244, 2.296, 10.299], [8.198, 1.859, 5.433], [1.921, 10.468, 0.093], [9.406, 3.691, 1.159], [9.4, 2.047, 7.708], [4.365, 10.004, 5.544], [6.933, 1.532, 8.31], [2.164, 4.564, 4.896], [0.499, 6.486, 5.482], [0.853, 7.544, 0.582], [10.297, 3.955, 6.2], [1.157, 5.037, 0.37], [4.87, 0.974, 6.968], [3.05, 6.476, 1.088], [8.464, 1.03, 2.335], [1.035, 6.159, 2.606], [4.018, 9.053, 2.494], [6.804, 3.192, 2.02], [10.779, 3.669, 9.382], [9.151, 10.676, 7.516], [2.459, 0.556, 6.082], [2.048, 2.172, 3.153], [8.626, 9.081, 2.88], [1.593, 4.733, 7.64], [6.629, 9.493, 4.07], [7.28, 10.811, 10.181], [0.368, 10.606, 5.296], [8.762, 6.828, 4.69], [7.542, 8.046, 10.28]], "P": [[2.974, 9.859, 10.045], [3.544, 2.155, 3.331], [0.942, 7.925, 9.881], [1.549, 6.23, 1.203], [7.099, 1.419, 9.801]]}}, "run_times": ["melt and quench on the learned potential PET-MAD-S 1.6 (with VASP's single points, to correct its pressure), 6 runs (100 atoms): 5,706 to 6,144 s each on 4 vCPUs (AMD EPYC).", "r²SCAN+rVV10 relaxation in VASP, 6 runs (100 atoms): 172 to 893 s each on 16 vCPUs (AMD EPYC, Intel Xeon).", "r²SCAN response to a field in VASP, 4 runs (100 atoms): 462 to 1,207 s each on 16 vCPUs (AMD EPYC, Intel Xeon).", "r²SCAN+rVV10 force constants in VASP, 4 runs (100 atoms): 312 to 633 s each on 16 vCPUs (AMD EPYC, Intel Xeon).", "r²SCAN+rVV10 elastic constants in VASP, 6 runs (100 atoms): 556 to 1,480 s each on 16 vCPUs (AMD EPYC, Intel Xeon).", "HSE06 levels in VASP, 4 runs (100 atoms): 106 to 156 s each on 16 vCPUs (AMD EPYC, Intel Xeon).", "r²SCAN optical spectrum in VASP, 4 runs (100 atoms): 340 to 713 s each on 16 vCPUs (AMD EPYC).", "r²SCAN response to a field in VASP (again, by damped steps, as the Born charges had missed their sum rule) (100 atoms): 1,550 s on 16 vCPUs (AMD EPYC)."]}